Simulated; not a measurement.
{"property": "binding of a point defect to a dislocation", "host": "C", "host_structure": "diamond-cubic", "dislocation": "30° Shockley partial", "burgers_vector": "1/6⟨112⟩, 1.45 Å long", "line": "⟨110⟩", "glide_plane": "{111}", "form": "glide set, with its core atoms paired along the line", "defect": "interstitial O", "series": ["Interstitials at the 30° Shockley partial in diamond, by defect", "Interstitial O at the dislocations of diamond, by dislocation", "Interstitial O at the 30° Shockley partial in diamond-cubic elements, by host"], "definition": "The defect's energy in the perfect crystal less that at its best place found at the core, each over the same cell without it, so that a positive value means attraction. The defect is defined by the atoms added and removed, and may take any shape. The main value has the Fermi level at the middle of each method's own gap, and on each side the charge that HSE06 makes stable there, among those found. The cores' own bands keep their filling.", "cell": "A periodic cell of 576 atoms, 10.1 Å long along the line, has two straight dislocations of opposite sign, joined by a ribbon of intrinsic stacking fault. Each lies 11 Å from the nearest other, and the cell was strained to cancel its mean stress, except along the line. One dislocation takes the defect.", "method": "Plane-wave PAW DFT in our DFT code, at 0 K, with no vibrations or spin–orbit coupling. Every run has a cutoff of 330 eV (the middle of its fade, and below the program's default for many elements) and Gaussian smearing of 0.01 eV. r²SCAN relaxed the structures, at its own lattice. The values in HSE06 and a dielectric-dependent r²SCAN hybrid (17.3% exact exchange, which is 1/ε∞ in r²SCAN) are single points on those. Each supercell's energy follows our DFT code's search for lower electronic states, magnetic ones included. The reference is a perfect supercell of 576 atoms with the same length along the line. Forces are under 0.02 eV/Å, at the k-point (¼, ¼, ¼). Charged cells have Kumagai and Oba's correction, with r²SCAN's static permittivity (a mean of 5.8), and the two cells are aligned by the potential at the atoms farthest from the cores. A charge counts only where our own test finds its carriers bound to the defect, and not spread through the cell or along a core. A carrier that only a hybrid's own relaxation would trap is missed.", "search": "At the core the learned potential PET-MAD made 96 relaxations, from unlike hollows and other places and from random leaps. At each charge of the main search another learned potential relaxed 76 starts. In 24 more in all, the interstitial had changed places with a near atom. DFT relaxed 3 structures: the lowest of those. The perfect crystal was searched likewise, with 7 in DFT.", "known_errors": "This kind of calculation missed its small check against measurements. In Si, r²SCAN binds neutral O 44% and neutral B 90% more strongly than measured, and neutral Au 53% more weakly, though measurements average over sites. A weaker check of sites, mostly against images of nitride alloys, passed with 9 of 10: in eight cases in GaN, AlN and diamond (four from one experiment) r²SCAN puts the solute on the observed side of the core, as its size alone would, and in GaN it picks the dislocation that gathers more Al, but not the one that gathers more Mg. Binding energies in other hosts, and the charge levels, are unchecked. In 15 repeats, a cell with 1.8 times the atoms changed r²SCAN's binding by 0.025 eV (3%) on average, and by up to 0.08 eV (20%) for a charged dopant in GaAs. In 5, a longer line changed it by 0.016 eV (1%) on average. In 29 random cases, two searches from different seeds, one twice as wide and neither with exchanges of atoms, gave main values within 0.05 eV in 25. For a vacancy and an interstitial in SiC they differed by 0.6 and 0.7 eV (19 and 66%). In 6 cases the energy at some charge differed by over 0.1 eV, so the other charges and the levels are less sure. On 67 bindings in 14 semiconductors, r²SCAN in VASP differed by 0.024 eV (2%) on average, and at most by 0.18 eV (43%), for Cu in InP. That leaves out five in which VASP ended in another spin state, and those in which it gave no value. In 58 tests of r²SCAN, PBEsol and RPBE on small cells, these settings gave forces within 0.5% of those at 600 eV with the default cores.", "charge": {"at_the_core": 0, "in_the_perfect_crystal": 0}, "binding_energy_eV": {"r²SCAN": 5.0, "HSE06": 4.97, "dielectric-dependent r²SCAN hybrid": 5.06}, "agreement": "All find attraction. They span 0.09 eV, or 2% of their mean size.", "by_charge": {"+2": {"r²SCAN at the core": "not calculated", "r²SCAN in the perfect crystal": "leaves holes in a band"}, "+1": {"r²SCAN at the core": "not calculated", "r²SCAN in the perfect crystal": "3 C at 1.27–1.45 Å, 1.0 μB, and metastable, as freeing carriers to a band gains 1.10 eV"}, "0": {"r²SCAN at the core": "2 C at 1.32–1.33 Å, 0.0 μB", "r²SCAN in the perfect crystal": "2 C at 1.27 Å, 0.0 μB", "binding_eV": {"r²SCAN": 5.0, "HSE06": 4.97}}}, "charge_levels": {"about": "Transitions between the charges that count, in eV above the perfect crystal's valence edge, so with no shallow, hydrogen-like ones. HSE06 has only the charges that r²SCAN makes stable in or near its gap, at the core or in the crystal. The core's are given only within the window in which the clean core stays neutral, as judged by the clean array's bands and by opening a bond to trap two carriers. Here it's narrowed by a deeper trap, which separate runs found by relaxing a guest's charged form without the guest.", "r²SCAN": {"crystal's_gap": 4.38, "in_the_perfect_crystal": "none found", "window": [0.07, 3.77], "at_the_core": "none found", "binding_eV_with_the_Fermi_level_at_the_window's_ends": [5.0, 5.0]}, "HSE06": {"crystal's_gap": 5.29, "in_the_perfect_crystal": "none found", "window": [0.07, 4.58], "at_the_core": "none found", "binding_eV_with_the_Fermi_level_at_the_window's_ends": [4.97, 4.97]}}, "by_place": {"about": "r²SCAN's binding at each unlike place that it relaxed, with the charge 0 there and in the perfect crystal.", "columns": ["x from the core's middle (Å)", "y", "the clean site's volume (% over the crystal's)", "nearest atoms", "binding (eV)"], "rows": [[-0.3, -1.0, 7.1, "2 C at 1.32–1.33 Å", 5.0], [-0.3, -1.2, 5.2, "2 C at 1.30–1.31 Å", 4.37], [0.4, 0.5, 3.8, "2 C at 1.32–1.35 Å", 4.22]]}, "structures_in_r²SCAN": {"about": "Of the main states. Atoms are given in Å from the guest, with z along the line, and at the core y normal to {111}. The crystal's nearest neighbours are 1.54 Å apart. An interstitial's clean site is the six nearest atoms of the clean cell. A Löwdin charge depends on its basis, and suits only a comparison of the two places.", "clean_core": {"period_ang": 5.03, "in_5.03_ang_of_line": {"rings_of_3_4_5_or_7_atoms": {"5": 3}, "atoms_without_their_four_usual_neighbours": {}}, "shortest_and_longest_bonds_ang": {"C–C": [1.47, 1.71]}, "least_and_greatest_bond_angle_deg": [91, 125]}, "at_the_core": {"ang_from_the_core's_middle": 1.1, "side": "away from the extra half-plane (stretched)", "clean_site's_Voronoi_volume_percent_over_the_crystal's": 7.1, "electron's_potential_energy_at_the_clean_site_over_the_far_atoms'_eV": -0.16, "nearest_atoms": "2 C at 1.32–1.33 Å", "host_atoms_that_moved_over_0.3_bonds": 0, "Lowdin_charge_e": -0.31, "moment_added_to_the_cell_muB": 0.0, "atoms": ["O 0.00 0.00 0.00", "C 0.23 -0.85 0.98", "C -0.89 -0.12 -0.98", "C -0.95 1.38 -1.11", "C 1.69 -0.33 1.09", "C -0.02 -0.76 -1.97", "C -0.72 -0.31 1.97", "C 1.56 -0.29 -1.59", "C -0.91 1.26 1.64", "C -1.62 1.78 0.29", "C 1.71 1.25 1.25", "C 2.30 -0.84 -0.29", "C 0.08 -2.37 0.76", "C -2.25 -0.78 -0.77", "C 0.43 1.93 -1.59", "C 1.74 1.26 -1.38", "C 0.41 1.90 1.80"]}, "in_the_perfect_crystal": {"nearest_atoms": "2 C at 1.27 Å", "host_atoms_that_moved_over_0.3_bonds": 0, "Lowdin_charge_e": -0.3, "moment_added_to_the_cell_muB": 0.0, "relaxation_volume_from_the_cell's_pressure_ang3": 10.0, "atoms": ["O 0.00 0.00 0.00", "C 0.00 1.19 -0.44", "C 0.00 -1.19 -0.44", "C -0.76 1.51 0.86", "C 0.76 -1.51 0.86", "C -1.48 -1.44 -0.45", "C 1.48 1.44 -0.45", "C 0.00 0.81 2.07", "C 0.00 -0.81 2.07", "C 0.74 -1.39 -1.72", "C -0.74 1.39 -1.72", "C 2.14 0.79 0.81", "C -2.14 -0.79 0.81", "C -2.16 0.81 0.81", "C 2.16 -0.81 0.81"]}}, "run_times": ["r²SCAN relaxation of the host alone in the dipole's cell, with a search for lower electronic states, in our DFT code (576 atoms): 303 s on 8 vCPUs (AMD EPYC).", "a search of a defect's sites and shapes, with the learned potential PET-MAD, 2 runs (576 atoms): 397 to 855 s each on 16 vCPUs (AMD EPYC, Intel Xeon).", "r²SCAN relaxation of the defect in the dipole's cell, with a search for lower electronic states, in our DFT code, 3 runs (577 atoms): 14 s each on one H100.", "relaxations with a learned potential, and not DFT, 9 runs (577 atoms): 8 to 24 s each on one shared H100.", "HSE06 single point of the defect in the dipole's cell, with a search for lower electronic states, in our DFT code (577 atoms): 24 s on one H100.", "HSE06 single point of the host alone in the dipole's cell, with a search for lower electronic states, in our DFT code (576 atoms): 27 s on one H200.", "r²SCAN relaxation of carriers that the clean core traps, in the dipole's cell, with a search for lower electronic states, in our DFT code, 2 runs (576 atoms): 332 to 744 s each on 8 vCPUs (AMD EPYC).", "dielectric-dependent r²SCAN hybrid single point of the defect in the dipole's cell, with a search for lower electronic states, in our DFT code (577 atoms): 27 s on one H100.", "dielectric-dependent r²SCAN hybrid single point of the host alone in the dipole's cell, with a search for lower electronic states, in our DFT code (576 atoms): 30 s on one H200.", "r²SCAN relaxation of the host alone in the perfect supercell, with a search for lower electronic states, in our DFT code (576 atoms): 261 s on 8 vCPUs (AMD EPYC).", "r²SCAN relaxation of the defect in the perfect supercell, with a search for lower electronic states, in our DFT code, 7 runs (577 atoms): 15 to 40 s each on one H100.", "HSE06 single point of the defect in the perfect supercell, with a search for lower electronic states, in our DFT code (577 atoms): 24 s on one H100.", "HSE06 single point of the host alone in the perfect supercell, with a search for lower electronic states, in our DFT code (576 atoms): 25 s on one H200.", "dielectric-dependent r²SCAN hybrid single point of the defect in the perfect supercell, with a search for lower electronic states, in our DFT code (577 atoms): 28 s on one H100.", "dielectric-dependent r²SCAN hybrid single point of the host alone in the perfect supercell, with a search for lower electronic states, in our DFT code (576 atoms): 42 s on one H200."]}